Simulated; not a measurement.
{"formula": "C14H14O2Se", "space_group": "P-1", "property": "relaxed structure and formation energy", "method": {"name": "r²SCAN+rVV10", "program": "dft", "known_error": "On molecular and organic crystals with hydrogen in our tests, none with a Hubbard U, it put 14 formation energies 0.1 eV per atom below their measured enthalpies, and made volumes 5% too small, on average. Its competing phases and elements may have used any of our builds. Put on one zero, their energies agreed within 0.13 meV per atom in nine of ten, but about one magnetic run in fifty ended in another state."}, "notes": ["The hull is built from a list of measured and predicted phases of these elements, in the same method. Most of those were relaxed by a learned potential and then loosely by DFT, which in a few left the potential's cell as it was.", "The formation energy leaves out zero-point energy, which matters with so much hydrogen.", "The cohesive energy is relative to free atoms, and not to free molecules.", "An organic compound can lie far above the hull and still keep, since its bonds change only over high barriers.", "The groups are judged by their atoms' distances, and leave out bonds to metals.", "A label such as C1 counts that element's sites, in the structure's order.", "The formation energy is relative to graphite, H₂ molecules, O₂ molecules and trigonal Se.", "Our list of phases has no other structure of this formula, so none was compared.", "In a crystal of molecules, the gap in r²SCAN+rVV10 was typically 35 to 45% narrower than by G₀W₀ in our tests."], "values": {"formation_energy_eV_per_atom": -0.092, "energy_above_hull_meV_per_atom": 218, "cohesive_energy_eV_per_atom": 4.9, "band_gap_eV": 2.81, "gap_is_direct": false, "least_direct_gap_eV": 2.87, "density_g_per_cm3": 1.59, "volume_Å3_per_atom": 9.88, "magnetic_order": "none", "covalent_groups_of_non_metals_per_formula_unit": {"C14H14O2Se": 1}, "dimensions_of_bonding": 0, "is_polar": false, "nearest_neighbours_Å": {"C–H": 1.08, "C–O": 1.2, "C–C": 1.36, "C–Se": 1.88}, "neighbours": {"C1": "1 O at 1.20 Å, 1 C at 1.49 Å (O–C–C 126°) and 1 Se at 1.97 Å", "C2": "2 C at 1.36 and 1.51 Å (95° apart) and 1 Se at 1.88 Å", "C3, C4, C10, C12 and C14": "1 H at 1.08 Å and 2 C at 1.39 to 1.40 Å (C–C–C 120 to 121°)", "C5 and C6": "3 C at 1.36 to 1.52 Å", "C7": "1 O at 1.22 Å and 2 C at 1.50 Å", "C8 and C13": "3 H at 1.09 to 1.10 Å and 1 C at 1.49 to 1.50 Å", "C9": "1 H at 1.09 Å and 3 C (1 at 1.50, 1 at 1.51 and 1 at 1.58 Å)", "C11": "2 H at 1.09 Å (110° apart) and 2 C at 1.52 and 1.58 Å (C–C–C 86°)", "H1, H2, H3, H4, H5, H6, H7, H8, H9, H10, H11, H12, H13 and H14": "1 C at 1.08 to 1.10 Å", "O1 and O2": "1 C at 1.20 to 1.22 Å", "Se": "2 C at 1.88 and 1.97 Å (99° apart)"}, "lowest_mixture_of_other_formulas": [{"formula": "CH4", "space_group": "I-43m", "share_of_atoms": 0.403, "formation_energy_eV_per_atom": -0.258, "structure_is_from": "the Materials Project"}, {"formula": "C", "share_of_atoms": 0.371}, {"formula": "H2O", "space_group": "R-3", "share_of_atoms": 0.194, "formation_energy_eV_per_atom": -1.067, "structure_is_from": "the Materials Project"}, {"formula": "Se", "share_of_atoms": 0.032}], "energy_above_that_mixture_meV_per_atom": 218}, "structure": {"cell": {"a": 5.13, "b": 9.996, "c": 12.238, "alpha": 94.54, "beta": 93.14, "gamma": 100.96}, "sites": [["C", "2i", 0.0255, 0.2971, 0.4158], ["C", "2i", 0.0328, 0.4953, 0.7353], ["C", "2i", 0.0481, 0.9968, 0.1959], ["C", "2i", 0.0638, 0.1416, 0.8179], ["C", "2i", 0.0546, 0.7638, 0.2356], ["C", "2i", 0.0675, 0.3794, 0.7799], ["C", "2i", 0.1542, 0.6869, 0.8926], ["C", "2i", 0.1868, 0.2409, 0.4998], ["C", "2i", 0.2455, 0.5892, 0.8102], ["C", "2i", 0.2788, 0.0436, 0.264], ["C", "2i", 0.2919, 0.4547, 0.8607], ["C", "2i", 0.2891, 0.8123, 0.3032], ["C", "2i", 0.3704, 0.788, 0.9583], ["C", "2i", 0.399, 0.9509, 0.3178], ["H", "2i", 0.0423, 0.9312, 0.8472], ["H", "2i", 0.0846, 0.1389, 0.515], ["H", "2i", 0.2085, 0.3086, 0.5759], ["H", "2i", 0.2441, 0.1778, 0.8705], ["H", "2i", 0.2507, 0.45, 0.9473], ["H", "2i", 0.2973, 0.8281, 0.0336], ["H", "2i", 0.367, 0.1517, 0.2746], ["H", "2i", 0.3855, 0.2386, 0.4727], ["H", "2i", 0.3861, 0.7405, 0.3437], ["H", "2i", 0.42, 0.6398, 0.772], ["H", "2i", 0.4369, 0.8726, 0.9083], ["H", "2i", 0.4192, 0.0122, 0.6304], ["H", "2i", 0.49, 0.433, 0.8486], ["H", "2i", 0.4549, 0.2569, 0.026], ["O", "2i", 0.0813, 0.3177, 0.0947], ["O", "2i", 0.1968, 0.753, 0.6205], ["Se", "2i", 0.2209, 0.4707, 0.3707]], "relaxed_in": "r²SCAN+rVV10", "before_relaxation": {"source": "a measured one from the Crystallography Open Database", "space_group": "P-1", "cell": {"a": 5.203, "b": 10.212, "c": 12.626, "alpha": 92.73, "beta": 93.49, "gamma": 102.62}, "sites": [["C", "2i", 0.0254, 0.2961, 0.4147], ["C", "2i", 0.0262, 0.5016, 0.7378], ["C", "2i", 0.0503, 0.9826, 0.1972], ["C", "2i", 0.0575, 0.154, 0.8168], ["C", "2i", 0.0583, 0.755, 0.2342], ["C", "2i", 0.0603, 0.3883, 0.7814], ["C", "2i", 0.1478, 0.6895, 0.8879], ["C", "2i", 0.1825, 0.2409, 0.4978], ["C", "2i", 0.2374, 0.5955, 0.8105], ["C", "2i", 0.2739, 0.0303, 0.2628], ["C", "2i", 0.2822, 0.4633, 0.8608], ["C", "2i", 0.2889, 0.8046, 0.2983], ["C", "2i", 0.3581, 0.7818, 0.9584], ["C", "2i", 0.394, 0.9416, 0.3124], ["H", "2i", 0.0315, 0.9561, 0.8391], ["H", "2i", 0.0852, 0.1514, 0.5139], ["H", "2i", 0.2125, 0.3008, 0.5624], ["H", "2i", 0.2136, 0.1854, 0.8621], ["H", "2i", 0.2407, 0.4568, 0.9361], ["H", "2i", 0.284, 0.8057, 0.0243], ["H", "2i", 0.3447, 0.1243, 0.2736], ["H", "2i", 0.3528, 0.2342, 0.4714], ["H", "2i", 0.3756, 0.7439, 0.3329], ["H", "2i", 0.391, 0.6411, 0.7719], ["H", "2i", 0.4259, 0.8636, 0.922], ["H", "2i", 0.449, 0.026, 0.6429], ["H", "2i", 0.4568, 0.4433, 0.8496], ["H", "2i", 0.4976, 0.2631, 0.0247], ["O", "2i", 0.0842, 0.3112, 0.1057], ["O", "2i", 0.1942, 0.755, 0.6195], ["Se", "2i", 0.2206, 0.466, 0.3685]]}}, "measured": ["Measured at 190 K: a = 5.203 Å, b = 10.212 Å, c = 12.626 Å, α = 92.73°, β = 93.49° and γ = 102.62° (Journal of Organic Chemistry, 2004; COD 4021090). The relaxed volume is 6.1% smaller. In the measured cell, the relaxed fractional coordinates put every atom but H within 0.16 Å of its measured place, and every H within 0.30 Å. A measured place of H is often rough, above all where it was found with X-rays, which hardly see H and put it too near the atom that it is bonded to."], "notes_on_the_results": {"notes": ["DFT reaches this structure both by itself and after a learned potential has taken the relaxation's first steps. No distortion of lower symmetry was looked for, except any that an order of spins or orbitals brings, so the crystal may be unstable against one.", "Its volume ends 6% smaller than in the measured structure from which it began. The calculation leaves out thermal and zero-point expansion.", "The strongest bonds, judged by their lengths, form separate C₁₄H₁₄O₂Se groups, and the shortest contact between those is H–H at 2.15 Å. Between atoms other than H it is C–O at 3.23 Å.", "No moments survive from a start with parallel spins.", "The band gap is indirect, from a point near k = (0.35, −0.13, 0.08) to the zone-boundary point k = (0, 0.5, 0). The least direct gap lies at the zone-boundary point k = (0, 0.5, 0). Here k is in the reciprocal axes of the conventional cell."]}, "run_times": {"relaxation_and_ground_state": ["The learned potential PET-MAD, first guess at the structure, which DFT may not use (62 atoms): 56 s on 4 vCPUs (AMD EPYC).", "r²SCAN+rVV10 single point, 2 runs (62 atoms, 16 k-points, spin-polarised): 16 s each on 16 vCPUs (AMD EPYC).", "r²SCAN+rVV10 relaxation, 4 runs (62 atoms): from 14 s (16 k-points, 2 steps) to 50 s (16 k-points, 18 steps) on 16 vCPUs (AMD EPYC), summing to 2.2 min.", "r²SCAN+rVV10 single point with band energies, 2 runs (62 atoms, 16 k-points): 13 s (bands at 22 k-points) and 25 s (bands at 82 k-points) on 16 vCPUs (AMD EPYC).", "Together these used 58 vCPU-minutes."]}}